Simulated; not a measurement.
{"formula": "PtO2", "space_group": "Pnnm", "property": "elastic stiffness", "method": {"name": "r²SCAN, from the stresses under strains of about 1% with the atoms relaxed, at 0 K", "program": "dft", "known_error": "In our tests of r²SCAN on semiconductors and insulators without moments, the bulk modulus was typically 6% from the measured one (167 crystals), and the shear modulus 4%, mostly too high (57)."}, "notes": ["The constants are the independent ones, in Voigt's notation, with x along a and y in the plane of a and b.", "The first three moduli are a polycrystal's, as Hill's means of Reuss's and Voigt's bounds, and they give the sound speeds and the Debye temperature. The hydrostatic bulk modulus is a single crystal's, in the limit of zero pressure. The minimum conductivity is Cahill's estimate of what vibrations alone would carry in the same solid fully disordered, at high temperature, and isn't the crystal's.", "An elastically stable crystal can still have unstable vibrations.", "The values leave out spin–orbit coupling.", "The remaining notes are on the crystal's structure and ground state.", "The measured crystal that matches it was made under high pressure, and may be only metastable at normal pressure."], "caution": "Some of these results are doubtful; see the notes after them.", "structure": {"cell": {"a": 4.53, "b": 4.51, "c": 3.147}, "sites": [["Pt", "2a", 0, 0, 0], ["O", "4g", 0.2621, 0.3578, 0]], "relaxed_in": "r²SCAN", "starting_structure": "a measured one from the Crystallography Open Database"}, "values": {"bulk_modulus_GPa": 237, "shear_modulus_GPa": 99.3, "young_modulus_GPa": 261, "poisson_ratio": 0.32, "elastically_stable": true, "elastic_constants_GPa": {"C11": 308, "C12": 217, "C13": 162, "C22": 284, "C23": 159, "C33": 489, "C44": 113, "C55": 75.7, "C66": 203}, "density_g_per_cm3": 11.7, "hydrostatic_bulk_modulus_GPa": 234, "bulk_modulus_bounds_GPa": [234, 240], "shear_modulus_bounds_GPa": [84.0, 115], "universal_anisotropy_index": 1.8, "bulk_over_shear_modulus": 2.39, "young_moduli_along_x_y_z_GPa": [139, 126, 388], "linear_compressibilities_along_x_y_z_per_TPa": [1.38, 1.93, 0.96], "longitudinal_sound_speed_km_per_s": 5.61, "transverse_sound_speed_km_per_s": 2.91, "mean_sound_speed_km_per_s": 3.26, "debye_temperature_K": 440, "minimum_lattice_thermal_conductivity_W_per_m_K": 1.3}, "measured": ["Measured on PtO2 (Pa-3): bulk modulus 314 GPa.", "Measured on PtO2 (P-3m1): density 10.2 g/cm³.", "Measured on PtO2 (phase not stated): density 10200 kg/m³, or 10.2 g/cm³ (298 K)."], "ground_state": {"method": "r²SCAN", "program": "dft", "energy_above_hull_meV_per_atom": 0, "magnetic_order": "none"}, "notes_on_the_results": {"notes": ["The crystal is so anisotropic that its polycrystal's shear modulus, and what follows from that, is only a rough guide.", "The remaining notes are on the crystal's structure and ground state.", "In our tests on compounds of Rh, Ir, Pd, Pt or Au with oxygen or a halogen, so narrow a gap in r²SCAN was typically 45 to 65% narrower than HSE06's, which may itself be too wide."]}, "run_times": {"this_property": ["r²SCAN relaxation in a fixed cell for the elastic constants, 2 runs (6 atoms, 784 k-points, 4 steps): 12 to 42 s each on 16 vCPUs (AMD EPYC).", "r²SCAN relaxation in a fixed cell for the elastic constants, 5 runs (6 atoms, 784 k-points): from 10 s (1 step) to 57 s (4 steps) on 4 vCPUs, summing to 2.8 min.", "Together these used 26 vCPU-minutes."]}}